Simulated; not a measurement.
{"formula": "FeRhF6", "space_group": "R-3", "property": "band gap", "method": {"name": "HSE06, without phonons or spin–orbit coupling", "program": "dft", "known_error": "In our tests on 44 magnetic insulators of 3d metals, HSE06 missed the measured gap, mostly an edge of absorption, by 0.7 eV on average, and was usually too wide."}, "notes": ["The least direct gap is taken within one spin.", "Excitations within a partly filled d shell can absorb light far below this gap.", "Coordinates of k are in the reciprocal axes of the conventional cell.", "The remaining notes are on the crystal's structure and ground state.", "r²SCAN+U can choose the wrong magnetic order, or give one to a crystal that really has none."], "values": {"band_gap_eV": 3.07, "gap_type": "between opposite spins", "valence_top_at": "zone-boundary point k = (0, 0.5, 1)", "conduction_bottom_at": "Γ", "least_direct_gap_eV": 3.16, "least_direct_gap_at": "zone-boundary point k = (0, 0.5, 1)", "sizes_of_the_largest_moments_within_atomic_spheres_μB": {"Fe": 4.12}}, "structure": {"cell": {"a": 4.967, "c": 13.601}, "sites": [["Fe", "3a", 0, 0, 0], ["Rh", "3b", 0, 0, 0.5], ["F", "18f", 0.0028, 0.3598, 0.7489]], "relaxed_in": "r²SCAN+U (U = 2.5 eV on Fe)", "starting_structure": "a calculated one from the Alexandria database"}, "ground_state": {"method": "r²SCAN+U", "program": "dft", "energy_above_hull_meV_per_atom": 22, "band_gap_eV": 1.51, "magnetic_order": "ferromagnetic"}, "notes_on_the_results": {"notes": ["The valence top is in the majority spin, and the conduction bottom in the other."]}, "run_times": {"this_property": ["HSE06 single point with band energies (8 atoms, 81 k-points, bands at 7 k-points, spin-polarised): 18 s on 16 vCPUs (AMD EPYC)."]}}